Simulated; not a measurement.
{"formula": "InSe", "space_group": "R3m", "property": "point defect", "of": {"defect": "P on Se's site", "site": ["Se", "3a", 0, 0, 0.2832]}, "method": {"name": "r²SCAN+rVV10 supercell at one k-point, searched from several starting structures in PBEsol, corrected for its size, and set against HSE06's band edges, with the energies of the states that are stable or nearly so from a larger supercell of 128 atoms", "program": "VASP 6.6.1, with our DFT code for the band edges and the permittivity, and pydefect 0.10.1 for the correction", "known_error": "Twenty-four acceptors' levels were 0.26 eV from measured ones on average, and mostly too deep; formation energies were 0.5 eV off for Schottky and Frenkel pairs, nearly all in halides, and a like calculation of neutral oxygen vacancies was 0.8 eV off; those tests had no larger supercell, with which 21 acceptors' error fell from 0.22 to 0.16 eV."}, "caution": "Some of these results are doubtful; see the notes after them.", "values": {"host_band_gap_eV": 1.15, "stable_charges": [0, -1], "transition_levels": [{"charges": "0/-1", "above_valence_band_eV": 0.05, "below_conduction_band_eV": 1.09, "kind": "probably a shallow acceptor"}], "formation_energy_with_fermi_level_at_valence_band_top_eV": {"0": 1.47, "-1": 1.52}, "formation_energy_with_fermi_level_in_mid_gap_eV": 0.95, "growth_for_these_energies": {"favours_the_defect": "most", "chemical_potentials_from_elements_at_0_K_eV": {"P": -0.13, "Se": -0.73}, "in_equilibrium_with": ["solid InP from the Materials Project"]}, "unpaired_electrons": {"0": 1, "-1": 0}}, "structure": {"cell": {"a": 4.019, "c": 25.252}, "sites": [["In", "3a", 0, 0, 0], ["In", "3a", 0, 0, 0.1103], ["Se", "3a", 0, 0, 0.2832], ["Se", "3a", 0, 0, 0.4938]], "relaxed_in": "r²SCAN+rVV10", "starting_structure": "a calculated one from the Materials Project"}, "ground_state": {"method": "r²SCAN+rVV10", "program": "our DFT code", "energy_above_hull_meV_per_atom": 0, "magnetic_order": "none"}, "notes_on_the_results": {"notes": ["Charges from +1 to −1 were calculated, in a supercell of 48 atoms whose images lie 11.9 Å apart. There, at one mean-value k-point, away from Γ, VASP relaxed 18 defect structures with PBEsol, and then, with r²SCAN+rVV10, the best at each charge that the defect held. A relaxation stops, often at its first step in the second functional, once it is predicted to gain under 4 meV more in the first or 8 meV in the second, and that gain is counted. One that runs out of steps may have up to 50 meV left. The size correction (after Kumagai and Oba) uses a static permittivity of 7.6 to 10.7 by axis. Each of two sites of Se had its own search through the charges. The numbers here are for the site Se1, on which the defect costs least in r²SCAN+rVV10, to within 0.05 eV, at a charge of 0.", "Aligned by the mean electrostatic potential, HSE06's valence-band top lies 0.18 eV below r²SCAN+rVV10's, and its conduction-band bottom 0.18 eV above r²SCAN+rVV10's, whose gap is 0.79 eV with the supercell's settings. Unless it is said below, a deep level stays put while those edges move, so its depth changes by that edge's shift.", "With r²SCAN+rVV10, VASP also relaxed the states that are stable or nearly so in a larger supercell, of 128 atoms whose images lie 16.1 Å apart, and corrected them likewise. That changed their energies by +0.15 eV at 0 and +0.02 eV at −1. The results include those changes, while the structures and any other state's energy are the first cell's. Counting from the valence-band top, the first cell alone gave (0/−1) at 0.18 eV. A still larger cell might move (0/−1) by up to as much again, either way.", "At a charge of 0 the hole has a wide orbital made of the band's own states, so that hole's energy is counted from the valence-band top, and moves with it from r²SCAN to HSE06.", "At a charge of −1, it has 3 In at 2.53 Å, where Se had 3 In at 2.64 Å. At a charge of 0, with one unpaired electron, it has 3 In at 2.52 Å, where Se had 3 In at 2.64 Å.", "The levels on the other site are only for information, and are from r²SCAN+rVV10's energies in the first supercell, counted from HSE06's valence-band top. On Se2 it costs 0.01 eV more in mid-gap, and has (0/−1) shallow, about 0.04 eV from the valence-band top by a hydrogen-like model.", "With the Fermi level at the valence-band top, the formation energy is 2.87 eV at a charge of +1. By these runs that charge is never stable, and in a larger cell the defect may not keep it.", "The level (0/−1) is probably shallow, since nearly all of its depth is the correction for the cell's size. Only the nearest neighbours are listed, so longer bonds may be left out. An element's sites are numbered in the order in which the structure lists them.", "The remaining notes are on the crystal's structure and ground state.", "At its size, the gap in r²SCAN+rVV10 is typically 20 to 40% too narrow, by our tests, and can be under half the real one."]}, "run_times": {"this_property": ["Our DFT code, r²SCAN single point, 2 runs (4 atoms): 4 s (100 k-points) and 9 s (392 k-points) on 4 vCPUs (AMD EPYC).", "Our DFT code, r²SCAN single point with band energies, 3 runs (4 atoms): from 7 s (196 k-points, bands at 4 k-points) to 11 s (242 k-points, bands at 150 k-points) on 4 vCPUs (AMD EPYC), summing to 26 s.", "Our DFT code, HSE06 single point (4 atoms, 196 k-points): 27 s on 16 vCPUs (AMD EPYC).", "Our DFT code, r²SCAN DFPT Γ-point phonons, permittivity and Born charges with their ground state (4 atoms, 242 k-points, further k-points of its own for the field's response): 24 s on 16 vCPUs (AMD EPYC).", "pydefect, finite-size charge corrections, 17 runs: 2 to 3 s each on 4 vCPUs, summing to 41 s.", "Its runs, timed or not, include those on the perfect crystal, and any on an element, but not those behind its hull of competing phases."]}}